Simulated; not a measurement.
{"material": "amorphous Al₇₆Ta₂₄ oxide", "family": "amorphous high-κ oxides", "design": {"base": "Al", "second": "Ta", "second_percent": 24, "third": null, "third_percent": 0, "fourth": null, "fourth_percent": 0, "nitrogen": 0}, "nominal_atomic_percent": {"Al": 27.74, "O": 63.5, "Ta": 8.76}, "method": "The learned potential PET-MAD-S 1.6 cooled 6 melts of about 99 atoms (starting temperature 3700 to 4200 K) at 82 to 93 K/ps, with its pressure corrected to DFT's, to 45% of their starting temperature, and then to 300 K in a few ps. r²SCAN+rVV10 then relaxed each glass's atoms and volume at 0 K. Springs kept the hot anions from pairing. So fast a quench leaves more disorder than a real glass has, and the composition may really crystallise or unmix. VASP then calculated the cells in r²SCAN+rVV10 at one k-point, without spin. A cell counts as relaxed if no force is over 0.15 eV/Å. A learned potential proposes how the ions follow a strain or a field, and directions in which it slides are pinned. That can leave one cell's modulus a fifth too high. The moduli are Voigt's averages, an upper bound. Neighbours are counted within 1.32 times the cation's usual distance to its three nearest anions, and their means are over the cations. The mean bond length averages each kind of bond's median. The formation energy is from the elements' crystals and molecules, whose runs had their own cutoff and k-meshes, with no correction. The electrons' responses are plain r²SCAN's. The spectrum is of independent electrons on a finer mesh, with the empty bands raised by HSE06's shift. Tauc's line is fitted where α is 30,000 to 200,000 per cm, and no gap is given where it ends well below the cells' lowest transitions. The index is at 633 nm, from ε∞ in a finite field, with that spectrum's dispersion.", "check_against_measurements": {"summary": "Against measurements on dense films and bulk glasses of oxides and oxynitrides, this method's mean error, and its root-mean-square error in a change, were: density 1% low and 5% (45 cases); Young's modulus 18% low and 21% (29 cases); index 1% high and 3% (34 cases); dielectric constant κ 3% low and 37% (76 cases); Tauc gap 13% low and 23% (31 cases, and 1 with no value). Over amorphous materials of all sorts, they were 1% high and 2% for 50 bond lengths, and 1% high and 13% for 53 coordination numbers. No formation energy or thermal conductivity was compared.", "properties": {"density": {"bar": "met", "least_change_taken_as_resolved": "12%"}, "Young's modulus": {"bar": "missed, with an error in a change of 21% (23% among films), against a bar of 11% and 64% for predicting no change", "least_change_taken_as_resolved": "26%"}, "refractive index": {"bar": "missed, with an error in a change of 4.1% among films, against a bar of 3.5% and 19% for predicting no change", "least_change_taken_as_resolved": "7%"}, "dielectric constant κ": {"bar": "missed, with an error in a change of 37% (45% among films), against a bar of 15% and 90% for predicting no change", "least_change_taken_as_resolved": "57%"}, "Tauc gap": {"bar": "missed, with an error in a change of 23%, against a bar of 9% and 39% for predicting no change", "least_change_taken_as_resolved": "26%"}, "mean bond length": {"bar": "missed, with an error in a change of 2.7% among films, against a bar of 2% and 22% for predicting no change", "least_change_taken_as_resolved": "4%"}, "mean coordination number": {"bar": "missed, with an error in a change of 13% (15% among films), against a bar of 10% and 69% for predicting no change", "least_change_taken_as_resolved": "17%"}}}, "density_g_per_cm3": {"mean": 4.848, "standard_error": 0.087, "cells": 6}, "youngs_modulus_gpa": {"mean": 142.29, "standard_error": 8.423, "cells": 6}, "refractive_index": {"mean": 1.822, "standard_error": 0.019, "cells": 4}, "static_dielectric_constant": {"mean": 10.764, "standard_error": 0.583, "cells": 4}, "tauc_gap_ev": {"mean": 5.127, "standard_error": 0.18, "cells": 4}, "mean_coordination": {"mean": 4.88, "standard_error": 0.07, "cells": 6}, "mean_bond_length_angstrom": {"mean": 1.858, "standard_error": 0.008, "cells": 6}, "formation_energy_ev_per_atom": {"mean": -3.155, "standard_error": 0.007, "cells": 6}, "reuss_lower_bound_on_youngs_modulus_gpa": 130.983, "neighbours": {"Al": {"O": {"number": 4.585, "median_distance_angstrom": 1.808}}, "O": {"Al": {"number": 2.0, "median_distance_angstrom": 1.808}, "Ta": {"number": 0.803, "median_distance_angstrom": 1.982}}, "Ta": {"O": {"number": 5.808, "median_distance_angstrom": 1.982}}}, "spectrum": {"note": "Near and below the gap it includes the defect states that so fast a quench leaves.", "photon_energy_ev": [4.1, 4.6, 5.1, 5.6, 6.1, 6.6, 7.1, 7.6, 8.1], "epsilon_2": [0.0, 0.003, 0.02, 0.229, 0.756, 1.666, 2.394, 2.579, 2.538]}, "notes_on_the_results": {"remarks": ["HSE06's highest filled and lowest empty levels at Γ, which may be a defect's, lie 4.95, 5.10, 4.20, 4.85 eV apart in the cells. It puts the six levels on each side of the gap 1.16 eV further apart, on average, than r²SCAN does.", "Tauc's line is fitted to the cells' mean r²SCAN spectrum of independent electrons, raised by that much, where α is 30,000 to 200,000 cm⁻¹. α first reaches 10,000 cm⁻¹ at 5.30 eV and 100,000 cm⁻¹ at 6.10 eV.", "The cells' own indices are 1.790, 1.800, 1.873, 1.822, and those cells' mean density is 4.890 g/cm³."]}, "run_times": ["melt and quench on the learned potential PET-MAD-S 1.6 (with VASP's single points, to correct its pressure), 6 runs (98 to 99 atoms): 3,350 to 7,454 s each on 4 vCPUs (AMD EPYC, Intel Xeon).", "r²SCAN+rVV10 relaxation in VASP, 6 runs (98 to 99 atoms): 187 to 640 s each on 16 vCPUs (AMD EPYC, Intel Xeon).", "r²SCAN response to a field in VASP, 4 runs (98 to 99 atoms): 814 to 1,729 s each on 16 vCPUs (AMD EPYC, Intel Xeon).", "r²SCAN+rVV10 force constants in VASP, 4 runs (98 to 99 atoms): 382 to 727 s each on 16 vCPUs (AMD EPYC, Intel Xeon).", "r²SCAN+rVV10 elastic constants in VASP, 6 runs (98 to 99 atoms): 546 to 1,027 s each on 16 vCPUs (AMD EPYC, Intel Xeon).", "HSE06 levels in VASP, 4 runs (98 to 99 atoms): 101 to 215 s each on 16 vCPUs (Intel Xeon).", "r²SCAN optical spectrum in VASP, 4 runs (98 to 99 atoms): 309 to 785 s each on 16 vCPUs (AMD EPYC, Intel Xeon)."]}